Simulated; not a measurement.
{"formula": "CdSe", "space_group": "P6_3mc", "property": "relaxed structure and ground state", "method": {"name": "B3LYP", "program": "dft", "in_general": "The crystal is relaxed with density functional theory in a plane-wave PAW code, using B3LYP, a hybrid functional that was fitted to molecules, with a fifth of exact exchange, with spin. DFT starts from a learned potential's guess (PET-MAD or PET-OMat) where that lies near the starting structure, and from the starting structure too where the guess goes far. A few collinear magnetic orders are tried wherever a moment survives, and the relaxation keeps the starting symmetry unless such an order lowers it. All this is at 0 K, for perfectly ordered crystals, without zero-point energy, spin–orbit coupling, a Hubbard U or long-range dispersion forces. Here r²SCAN relaxes each crystal first and searches its magnetic orders. B3LYP then relaxes it again on a coarser k-mesh, and its energy is corrected to the usual mesh by the change that r²SCAN shows between the two. In HSE06, where we tested it, that leaves an error of about 2 meV per atom in an insulator, and up to 20 in a metal. Where both functionals give a crystal no moments and a gap of over 0.15 eV, and r²SCAN shows that the coarser mesh displaces its structure, that is corrected in the same way."}, "structure": {"cell": {"a": 4.415, "c": 7.21}, "sites": [["Cd", "2b", "1/3", "2/3", 0], ["Se", "2b", "1/3", "2/3", 0.3755]], "relaxed_in": "B3LYP", "starting_structure": "a measured one from the Crystallography Open Database", "before_relaxation": {"space_group": "P6_3mc", "cell": {"a": 4.299, "c": 7.01}, "sites": [["Cd", "2b", "1/3", "2/3", 0], ["Se", "2b", "1/3", "2/3", 0.3768]]}}, "values": {"volume_Å3_per_atom": 30.43, "density_g_per_cm3": 5.22, "formation_energy_eV_per_atom": -0.807, "band_gap_eV": 1.57, "least_direct_gap_eV": 1.57, "magnetic_order": "none"}, "measured": ["Measured at an unlisted temperature: a = 4.299 Å and c = 7.010 Å (Freeman et al., Acta Crystallographica A, 1977; COD 9016056). The relaxed volume is 8.5% larger. In the measured cell, the relaxed fractional coordinates put every atom within 0.01 Å of its measured place."], "notes_on_the_results": {"notes": ["Relaxed CdSe: space group P6_3mc, 4 atoms in the primitive cell, 30.43 Å³ per atom, 5.22 g/cm³", "Neighbours: Cd has 4 Se (3 at 2.70 and 1 at 2.71 Å) [CdSe₄ tetrahedron]. Se has 4 Cd (3 at 2.70 and 1 at 2.71 Å).", "Formation energy: −0.807 eV per atom, from hcp Cd (space group P6_3/mmc) and trigonal Se (space group P3_121).", "Magnetism: no moments.", "r²SCAN had relaxed the crystal to 28.88 Å³ per atom.", "Band gap (B3LYP): 1.57 eV, direct, at Γ. On this structure r²SCAN's gap is 0.98 eV, and direct."]}, "run_times": {"this_calculation": ["r²SCAN single point, 4 runs (4 atoms): from 2 s (75 k-points) to 11 s (108 k-points, spin-polarised) on 4 vCPUs (Intel Xeon), summing to 25 s.", "r²SCAN relaxation (4 atoms, 108 k-points, 3 steps): 9 s on 4 vCPUs (Intel Xeon).", "B3LYP relaxation (4 atoms, 75 k-points, 4 steps): 26 s on 16 vCPUs (Intel Xeon).", "r²SCAN single point with band energies, 2 runs (4 atoms, 245 k-points): 4 s (bands at 3 k-points) and 8 s (bands at 95 k-points) on 4 vCPUs (Intel Xeon).", "B3LYP single point (4 atoms, 144 k-points): 10 s on 16 vCPUs (Intel Xeon).", "Together these used 13 vCPU-minutes."]}}